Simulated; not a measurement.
{"formula": "Ca3Ce2PaN6", "space_group": "C2/m", "property": "band gap", "method": {"name": "HSE06, without phonons or spin–orbit coupling", "program": "The DFT code, with its own PAW data", "known_error": "We have no test on such magnets, and in our tests on 44 magnetic insulators of 3d metals HSE06 missed the measured gap by 0.7 eV on average."}, "notes": ["HSE06 with spin–orbit coupling isn't set up here for magnets.", "Spin–orbit coupling, which is left out, splits a partly filled f shell, and may change this gap markedly.", "The remaining notes are on the crystal's structure and ground state.", "Few compounds of Pa have been made, so a missing competing phase is likelier than usual.", "r²SCAN leaves the 4f electron of trivalent Ce at the Fermi level, which can make an insulator a metal. A partly filled 4f shell has several states in r²SCAN, and a calculation can end in one that is up to 0.1 eV per atom above the lowest.", "r²SCAN can give a metal moments that are too large, or that the real one lacks, and can choose the wrong order."], "caution": "The crystal's structure or ground state is in some doubt; see the notes after the results.", "structure": {"cell": {"a": 6.197, "b": 10.731, "c": 6.075, "beta": 109.92}, "sites": [["Ca", "2a", 0, 0, 0], ["Ca", "4g", 0, 0.3341, 0], ["Ce", "4h", 0, 0.1667, 0.5], ["Pa", "2d", 0, 0.5, 0.5], ["N", "4i", 0.2561, 0, 0.719], ["N", "8j", 0.2328, 0.3413, 0.7225]], "relaxed_in": "r²SCAN", "starting_structure": "a calculated one from the Alexandria database"}, "values": {"band_gap_eV": 0.63, "gap_type": null, "least_direct_gap_eV": null, "band_gap_with_spin_orbit_eV": null, "sizes_of_the_largest_moments_within_atomic_spheres_μB": {"Ce": 0.89}}, "ground_state": {"method": "r²SCAN", "program": "dft", "energy_above_hull_meV_per_atom": 9, "band_gap_eV": 0.0, "band_gap_with_spin_orbit_eV": 0.0, "magnetic_order": "ferromagnetic", "kind_of_order_is_decided_in_this_method": false}, "notes_on_the_results": {"notes": ["By itself the majority spin has a gap of 0.63 eV, and the minority spin one of 2.42.", "The band edges were sought over the whole zone, but the least direct gap wasn't.", "HSE06's state is the lowest that the DFT code found in a search among other orbitals, spin states and valences, in the ground state's cell and magnetic order.", "It lies 23 meV per atom below the state that HSE06 reaches without a search, which over the whole zone has no gap, or one under 0.05 eV.", "Atoms of Ce whose moments are alike in size in r²SCAN, at about 0.47 μB, have from 0.03 to 0.89 μB in it.", "Its electrons have less symmetry than the structure, which wasn't relaxed in that state.", "A distortion would probably widen the gap.", "The search can miss a lower state, and doesn't try orders of the charges or orbitals that need a larger cell.", "The gap is from a k-mesh of 100 points, and changes by under 1% on one of 294.", "The structure was relaxed as a metal's, since r²SCAN leaves it no gap.", "The remaining notes are on the crystal's structure and ground state.", "The magnetic order is undecided, since the lowest states are too close to rank with confidence.", "The ground state's Fermi level lies about 0.2 eV above a gap of about 1.5 eV, with 1 electron between them for every 12 atoms. DFT can miss strong correlation in the 5f bands of protactinium, so the real states at the Fermi level may be quite different."]}, "run_times": {"this_property": ["HSE06 single point (12 atoms, 100 k-points, spin-polarised): 4.3 min on 16 vCPUs (Intel Xeon).", "HSE06 search for a lower state of the electrons (12 atoms, 100 k-points, spin-polarised): 17 min on 16 vCPUs (Intel Xeon).", "HSE06 single point with a search for the band edges (12 atoms, 100 k-points, spin-polarised): 92 s on 16 vCPUs (Intel Xeon).", "HSE06 single point with a search for the band edges, on a denser k-mesh (12 atoms, 294 k-points, spin-polarised): 3.6 min on 16 vCPUs (Intel Xeon).", "HSE06 single point, repeated for the band edges of the state without a search (12 atoms, 100 k-points, spin-polarised): 3.9 min on 16 vCPUs (Intel Xeon).", "HSE06 single point for the band edges of the state without a search (12 atoms, 100 k-points, spin-polarised): 60 s on 16 vCPUs (Intel Xeon).", "Together these used 8.3 vCPU-hours."]}}